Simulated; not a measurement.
{"formula": "BaRh3Ge2", "space_group": "P6/mmm", "property": "shifts of the vibrations at Γ with pressure", "method": {"name": "harmonic modes at Γ, from force constants by perturbation theory in r²SCAN, in cells with 2% less and more volume, with the shape and atoms relaxed", "program": "The DFT code, with our own scripts for the modes and their slopes", "known_error": "In our only test on a metal, Sb, the slope was nearly twice the measured one, while in 14 insulators without moments, half of 62 measured slopes, all under 10 cm⁻¹ per GPa, were met within 0.4."}, "notes": ["A Grüneisen parameter is −d ln ν/d ln V, and a slope is that times the frequency over the bulk modulus, both at zero pressure and 0 K.", "In our tests, two codes' Grüneisen parameters differed by up to 0.15 for lines above 170 cm⁻¹, and mostly by up to 0.4 for those from 90 to 150, and none under 90 was compared. For a line near 90 cm⁻¹ that pressure softens fast, they were −5.9 and −4.4.", "In our tests on 20 non-magnetic metals in r²SCAN, 1.5 times the k-points along each axis changed the highest line's Grüneisen parameter by 3% or less in 18, and by 10 and 14% in the other two.", "The k-points can move a metal's low modes far: in our tests a denser mesh raised one by half in one metal, and made a large imaginary one real in another."], "caution": "Some of these results are doubtful; see the notes after them.", "values": {"highest_mode_slope_cm-1_per_GPa": 4.7, "highest_mode_gruneisen_parameter": 2.54, "least_gruneisen_parameter_of_modes_from_50_cm-1": 0.0, "modes": [{"frequency_cm-1": 59, "symmetry": "A2u", "allowed_in": "infrared", "gruneisen_parameter": 1.7, "slope_cm-1_per_GPa": 0.8, "kinetic_energy_and_motion": "Ba 77%"}, {"frequency_cm-1": 112, "symmetry": "E1u", "allowed_in": "infrared", "gruneisen_parameter": 2.2, "slope_cm-1_per_GPa": 1.9, "kinetic_energy_and_motion": "Ba 54%, Rh 42%"}, {"frequency_cm-1": 114, "symmetry": "B1u", "allowed_in": "neither Raman nor infrared", "gruneisen_parameter": 0.0, "slope_cm-1_per_GPa": 0.0, "kinetic_energy_and_motion": "Rh 100%"}, {"frequency_cm-1": 124, "symmetry": "E2u", "allowed_in": "neither Raman nor infrared", "gruneisen_parameter": 3.1, "slope_cm-1_per_GPa": 2.9, "kinetic_energy_and_motion": "Rh 100%"}, {"frequency_cm-1": 135, "symmetry": "E1u", "allowed_in": "infrared", "gruneisen_parameter": 1.4, "slope_cm-1_per_GPa": 1.4, "kinetic_energy_and_motion": "Rh 43%, Ge 38%, Ba 19%"}, {"frequency_cm-1": 192, "symmetry": "E1u", "allowed_in": "infrared", "gruneisen_parameter": 2.79, "slope_cm-1_per_GPa": 4.0, "kinetic_energy_and_motion": "Rh 63%, Ge 33%; stretches Rh–Ge"}, {"frequency_cm-1": 196, "symmetry": "E2g", "allowed_in": "Raman", "gruneisen_parameter": 1.11, "slope_cm-1_per_GPa": 1.6, "kinetic_energy_and_motion": "Ge 100%"}, {"frequency_cm-1": 200, "symmetry": "B2u", "allowed_in": "neither Raman nor infrared", "gruneisen_parameter": 2.96, "slope_cm-1_per_GPa": 4.5, "kinetic_energy_and_motion": "Rh 100%"}, {"frequency_cm-1": 237, "symmetry": "B1g", "allowed_in": "neither Raman nor infrared", "gruneisen_parameter": 2.0, "slope_cm-1_per_GPa": 3.6, "kinetic_energy_and_motion": "Ge 100%; stretches Rh–Ge"}, {"frequency_cm-1": 247, "symmetry": "A2u", "allowed_in": "infrared", "gruneisen_parameter": 2.54, "slope_cm-1_per_GPa": 4.7, "kinetic_energy_and_motion": "Ge 66%, Rh 34%; stretches Rh–Ge"}], "bulk_modulus_GPa": 133, "percent_change_of_axes_for_1_percent_of_volume": {"a": 0.42, "c": 0.17}}, "structure": {"cell": {"a": 5.876, "c": 3.671}, "sites": [["Ba", "1a", 0, 0, 0], ["Rh", "3g", 0.5, 0, 0.5], ["Ge", "2c", "1/3", "2/3", 0]], "relaxed_in": "r²SCAN", "starting_structure": "a calculated one from the Alexandria database"}, "ground_state": {"method": "r²SCAN", "program": "dft", "energy_above_hull_meV_per_atom": 6, "magnetic_order": "none"}, "notes_on_the_results": {"notes": ["If it's really a metal, free electrons largely hide the infrared lines.", "Its harmonic spectrum, by frozen waves, has a mode of 68i cm⁻¹ at A, so the crystal may distort at 0 K, and all of this is for the undistorted structure.", "The remaining notes are on the crystal's structure and ground state.", "The crystal lies 6 meV per atom above another structure of this formula, one from our own calculations in space group Imma."]}, "run_times": {"this_property": ["r²SCAN relaxation in a fixed cell, 5 runs (6 atoms, 1,134 k-points, 1 step): 4 to 8 s each on 16 vCPUs, summing to 26 s.", "r²SCAN DFPT Γ-point phonons with their ground state, 3 runs (6 atoms, 1,134 k-points): 3.5 to 6.7 min each on 16 vCPUs, summing to 14 min.", "Together these used 3.9 vCPU-hours."]}}